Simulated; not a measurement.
{"formula": "MnRhSn", "space_group": "P6_3/mmc", "property": "magnetic moments under pressure", "method": {"name": "r²SCAN, from cells of slightly less and more volume with the shape and atoms relaxed, at 0 K", "program": "dft", "known_error": "In our tests of r²SCAN on three strongly magnetic metals, the net moment's fall with pressure was within 12% of the measured one in two of them, but three times too small in YFe₂, and in 29 crystals whose d ln m/d ln V was 1 or more, another meta-GGA found no magnetic order in half, and typically differed by a factor of two in the rest."}, "notes": ["r²SCAN can give V, Cr or Mn moments that are too large, or that the real metal lacks, and may then make it far too soft. In one test, on ten metals in which a third or more of the atoms were of those elements and had at least 1 μB, three bulk moduli were 24 to 43% below the measured ones, and the rest within 18%.", "The values leave out spin–orbit coupling.", "The remaining notes are on the crystal's structure and ground state.", "r²SCAN can give a metal moments that are too large, or that the real one lacks, and can choose the wrong order.", "r²SCAN's large moments on Mn made several metals' volumes over 5% too large in our tests."], "caution": "The crystal's structure or ground state is in some doubt; see the notes after the results.", "structure": {"cell": {"a": 4.521, "c": 5.63}, "sites": [["Mn", "2a", 0, 0, 0], ["Rh", "2c", "1/3", "2/3", 0.25], ["Sn", "2d", "1/3", "2/3", 0.75]], "relaxed_in": "r²SCAN", "starting_structure": "a calculated one from the Alexandria database"}, "values": {"log_moment_slope_with_log_volume": 0.34, "hydrostatic_bulk_modulus_GPa": 138}, "ground_state": {"method": "r²SCAN", "program": "dft", "energy_above_hull_meV_per_atom": 27, "magnetic_order": "ferromagnetic"}, "notes_on_the_results": {"notes": ["With 2% less and more volume (steps of 0.02 in ln V), and the shape and atoms relaxed, in the same magnetic order, the pressure changes by +2.89 and −2.61 GPa, which is a bulk modulus of 138 GPa. Each 1% of volume changes a by 0.28% and c by 0.45%.", "The integral of the spin density's size, which is 1.52 μB per atom, changes by −0.68% when squeezed and by +0.66% when stretched, so d ln m/d ln V is 0.34. The net moment changes by −0.025 and +0.024 μB per formula unit.", "The remaining notes are on the crystal's structure and ground state.", "Learned potentials relaxed some other structures of this formula and put them higher, and DFT didn't calculate them, so one may still be lower."]}, "run_times": {"this_property": ["r²SCAN relaxation in a fixed cell, 5 runs (6 atoms, 1,089 k-points, spin-polarised, 1 step): 5 to 10 s each on 16 vCPUs (AMD EPYC), summing to 36 s."]}}